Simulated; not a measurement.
{"formula": "C4H10N4Na2O7", "space_group": "P-1", "property": "effective masses", "method": {"name": "r²SCAN+rVV10 without spin–orbit coupling or phonons, as the bare bands' conductivity masses, averaged over each edge's carriers at 300 K", "program": "The DFT code and BoltzTraP2 26.3.1"}, "notes": ["A carrier's mass is the harmonic mean over directions.", "The distance to the next band is the least at one k-point, among the states within 0.1 eV of the edge.", "A density-of-states mass gives the effective density of states at 300 K, and can lie under the conductivity mass where a band isn't parabolic.", "Values are capped at 50 mₑ. A heavier mass is only rough, and the interpolation's noise can make it far too light.", "Coordinates of k are in the reciprocal axes of the conventional cell.", "The remaining notes are on the crystal's structure and ground state.", "The gap in r²SCAN+rVV10 is typically 20 to 30% too narrow, by our tests."], "caution": "Some of these results are doubtful; see the notes after them.", "values": {"electron_mass_mₑ": 11, "electron_masses_by_direction_mₑ": {"at 9° from a": 4.9, "at 21° from [111]": 23, "at 15° from [01−1]": "over 50"}, "electron_mass_within_layers_mₑ": 8.4, "electron_density_of_states_mass_mₑ": 11, "effective_density_of_conduction_states_at_300_K_per_cm3": 8.8e+20, "conduction_bottom_at": "zone-boundary point k = (0, 0.5, 0)", "distance_to_the_next_conduction_band_eV": 0.0, "hole_mass_mₑ": 26, "hole_masses_by_direction_mₑ": {"at 3° from a": 11, "at 10° from the normal to the ac plane": "over 50", "at 15° from the normal to the ab plane": "over 50"}, "hole_mass_within_layers_mₑ": 18, "hole_density_of_states_mass_mₑ": 14, "effective_density_of_valence_states_at_300_K_per_cm3": 1.3e+21, "valence_top_at": "Γ", "distance_to_the_next_valence_band_eV": 0.03}, "structure": {"cell": {"a": 6.521, "b": 8.377, "c": 9.575, "alpha": 93.59, "beta": 103.93, "gamma": 96.55}, "sites": [["Na", "2i", 0.1017, 0.363, 0.4069], ["Na", "2i", 0.2846, 0.0249, 0.596], ["C", "2i", -0.0127, 0.769, 0.0252], ["C", "2i", 0.19, 0.7713, 0.1435], ["C", "2i", 0.39, 0.8139, 0.0846], ["C", "2i", 0.3849, 0.7306, 0.9412], ["O", "2i", 0.02, 0.5402, 0.2244], ["O", "2i", 0.0722, 0.0791, 0.3665], ["O", "2i", 0.2143, 0.2876, 0.6422], ["O", "2i", 0.2371, 0.6356, 0.5532], ["O", "2i", 0.3408, 0.8749, 0.3903], ["O", "2i", 0.3738, 0.4238, 0.2871], ["O", "2i", 0.4692, 0.0811, 0.8514], ["N", "2i", 0.0628, 0.9875, 0.2526], ["N", "2i", 0.1923, 0.6109, 0.1986], ["N", "2i", 0.1993, 0.8857, 0.27], ["N", "2i", 0.3747, 0.5567, 0.2298], ["H", "2i", 0.0253, 0.3341, 0.053], ["H", "2i", -0.0082, 0.878, 0.9693], ["H", "2i", 0.1495, 0.2408, 0.9284], ["H", "2i", 0.1214, 0.3408, 0.692], ["H", "2i", 0.2789, 0.712, 0.4883], ["H", "2i", 0.2774, 0.787, 0.8584], ["H", "2i", 0.3577, 0.3325, 0.6975], ["H", "2i", 0.3714, 0.6137, 0.6167], ["H", "2i", 0.3211, 0.6031, 0.9311], ["H", "2i", 0.458, 0.2531, 0.0797]], "relaxed_in": "r²SCAN+rVV10", "starting_structure": "a measured one from the Crystallography Open Database"}, "ground_state": {"method": "r²SCAN+rVV10", "program": "dft", "energy_above_hull_meV_per_atom": 426, "magnetic_order": "none"}, "notes_on_the_results": {"notes": ["Electrons, whose edge lies at the zone-boundary point k = (0, 0.5, 0): 4.94 mₑ at 9° from a, 22.9 at 21° from [111] and 55 at 15° from [01−1], with a harmonic mean of 11.4. Within the layers the mass runs from 4.95 mₑ at 8° from a to 26.8 at 10° from the normal to the ac plane, with a harmonic mean of 8.36. Their density-of-states mass, with all bands and valleys, is 10.7 mₑ. At the edge's own wavevector, the next band lies 0.09 eV higher. Among the states within 0.1 eV of the edge, that vertical distance falls to zero.", "Holes, whose edge lies at Γ: 10.7 mₑ at 3° from a, 65 at 10° from the normal to the ac plane and 230 at 15° from the normal to the ab plane, with a harmonic mean of 26.5. Within the layers the mass runs from 10.7 mₑ at 2° from a to 68 at 6° from the normal to the ac plane, with a harmonic mean of 18.5, or 17.6 with the heavier counted as 50. Their density-of-states mass, with all bands and valleys, is 13.7 mₑ. At the edge's own wavevector, the next band lies 0.10 eV lower. Among the states within 0.1 eV of the edge, that vertical distance falls to about 0.03 eV.", "The remaining notes are on the crystal's structure and ground state.", "The crystal's relaxation moved far from the starting structure.", "Its volume ends 6% smaller than in the measured structure from which it began. The calculation leaves out thermal and zero-point expansion."], "on_the_method": {"known_error": "We have no test on bands as narrow as its electrons' and holes', whose masses depend strongly on the functional, and whose real carriers often hop as small polarons."}}, "run_times": {"this_property": ["r²SCAN+rVV10 single point with band energies, 5 runs (54 atoms, 24 k-points): from 12 s (bands at 1 k-point) to 54 s (bands at 320 k-points) on 16 vCPUs (AMD EPYC), summing to 3.0 min.", "BoltzTraP2, band interpolation and Boltzmann transport (54 atoms, 10 bands, 304 irreducible k-points): 4 s on 4 vCPUs (Intel Xeon).", "Together these used 48 vCPU-minutes."]}}